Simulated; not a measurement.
{"stack_from_the_bottom_up": "Ru(0001) | Ti-terminated Ti5Si3(10-10)", "subject": "The electrical resistance and the adhesion of a clean, sharp join of two conductors, as at the floor of a via in a chip's wiring.", "series": ["Sharp joins with Ru(0001) (what changes is the other conductor, and with it the match of the lattices)", "Sharp joins with Ti-terminated Ti5Si3(10-10) (what changes is the other conductor, and with it the match of the lattices)"], "method": {"structure": "Plane-wave PAW r²SCAN in our DFT code, at 0 K, with a smooth cutoff centred on 450 eV and no spin–orbit coupling. The slab has 169 atoms and 111 Å², with vacuum beyond it and a dipole correction. Its crystals share one plane lattice, at which each bulk was relaxed along the normal. Each lead's outer planes keep that bulk's spacing, and the upper ones move as one block. The rest was relaxed with 8 k-points in the plane and 0.2 eV of Gaussian smearing, with spin. The candidate forms were ranked without spin, and only the lowest few were tried with it.", "search": "The learned potentials PET-MAD-XS and PET-MAD proposed forms, in 360 relaxations and short anneals. Those varied each crystal's translation and twin, and the number of each lead's atoms at its face (by whole formula units), which come from or go to its bulk. 2 of 2 independent searches ended within 0.01 J/m² of PET-MAD's lowest. r²SCAN relaxed 5 forms, and the lowest that kept both leads' crystals whole is given, whose start PET-MAD had put 0.01 J/m² over its own. The faces, their terminations and orientation, and the repeat were chosen, and not searched. The interfaces were kept sharp, so mixing and reaction weren't tried.", "resistance": "Landauer transmission at zero bias between two semi-infinite perfect crystals, from plane-wave PAW DFT in our DFT code, in r²SCAN, PBEsol and LAK (the meta-GGA of Lebeda, Aschebrock and Kümmel), all on one structure. The junction's potential comes from a slab of 398 atoms, with about 15 Å or more of each crystal, k-points that span 38 Å or more, a Gaussian smearing of 0.1 eV and no search for lower electronic states. Each crystal's potential comes from a bulk run of its own. The plane waves fade out smoothly around 450 eV in r²SCAN, 360 eV in PBEsol and 570 eV in LAK. The conductance per area, G, is averaged over the electrons' energies at 300 K, with the atoms at rest, and is summed over 44 inequivalent k-points in r²SCAN, on a fixed mesh of 14×6. With G₁ and G₂ the perfect crystals' ballistic conductances, the specific resistance is 1/G − (1/G₁ + 1/G₂)/2, a formula that takes the arriving electrons' directions to be randomised. 1 fΩ m² is 10⁻¹⁵ Ω m².", "adhesion": "The work of adhesion parts two materials. A bare lead is left with a perfect, pure face, for which any atoms come from or go to its bulk. Each half keeps the stack's plane lattice, and was shaken and relaxed by r²SCAN, with no search for reconstructions. The energies are single points with 18 k-points and 0.15 eV of smearing, extrapolated to none, each with a search for lower electronic states, which tries other magnetic orders in r²SCAN only. PBEsol and RPBE use r²SCAN's structures, scaled evenly to their own mean volume of the two leads."}, "checks_and_errors": {"resistance": "This method missed its lab check. On sharp joins of 27 pairs of elemental metals, the main method differed from the resistances measured in cold, mostly sputtered multilayers by a factor of 1.8 on average, with 16 too high, and several off by over threefold. A magnet counted by a quarter of the sum of its two spins' resistances. Without the 4 pairs that mix most in those samples the mean factor was 1.6. Where two pairs' measurements differ by over 75%, it ordered them rightly 83% of the time. Through a layer of h-BN it was many orders of magnitude under the one measurement, whose transferred sheet may not have been in clean contact. We found no usable measurement for a conducting liner, a residue or a compound's join. As a second code, SIESTA with TBtrans repeated 88 of our smaller junctions in PBEsol, on the same structures and by the same formula. Of those, 53 had a liner or residue, and 81 were drawn at random. It gave no result on 2 more. It hadn't finished 2 more. Our DFT code's whole resistance differed from SIESTA's by a median 1.9%, and by at most 17%.", "adhesion": "Works of adhesion missed our lab check, on 12 similar pairs, nearly all with Cu. Clean cells at 0 K differed from the measurements, most of which were made hot, by 99% of their size on average (10 too high).", "our_tests_of_these_stacks": "In 12 stacks, longer leads with refined k-points moved the resistance by under 4%, but by 9% through graphene. In eight, denser k-points moved the work by under 1%. Relaxing 4 Å more of each lead moved the work by up to 3%, and the resistance by up to 4% in six joins and by 5, 9 and 21% through three crystalline films. In 12 joins drawn at random, a search of twice the effort from another seed found a form over 0.01 J/m² lower once, by 0.02 J/m². Another orientation can change both values far more. ", "limits": "A real join is often rough, mixed or contaminated. A small repeat has no widely spaced misfit dislocations, and fixes the crystals' orientation and strain."}, "layers_in_r²SCAN": {"lower Ru": {"crystal": "hcp", "surface_cells": 17, "principal_strains_in_the_plane_percent": [2.5, 0.5], "strain_along_the_normal_percent": -0.8}, "upper Ti5Si3": {"crystal": "Mn5Si3 type", "surface_cells": 3, "principal_strains_in_the_plane_percent": [-0.5, -2.4], "strain_along_the_normal_percent": 1.0, "least_angle_between_its_closest_rows_and_those_of_the_crystal_below_deg": 13}, "atoms_added_to_the_lower_and_the_upper_lead's_perfect_face": [0, 0]}, "resistance": {"by_method": {"r²SCAN": {"specific_resistance_fOhm_m2": 2.71, "conductance_per_fOhm_m2": 0.2124, "perfect_crystal's_ballistic_conductance_per_fOhm_m2": {"lower Ru": 1.67, "upper Ti5Si3": 0.295}, "percent_of_channels_reflected": {"lower Ru": 87.3, "upper Ti5Si3": 27.9}, "percent_that_must_reflect_for_want_of_a_channel_at_the_same_wavevector_of_this_cell": {"lower Ru": 82.0, "upper Ti5Si3": 1.0}, "change_in_the_resistance_on_every_other_k_point_percent": -2.0}, "PBEsol": {"specific_resistance_fOhm_m2": 2.62, "conductance_per_fOhm_m2": 0.2191, "perfect_crystal's_ballistic_conductance_per_fOhm_m2": {"lower Ru": 1.66, "upper Ti5Si3": 0.304}, "percent_of_channels_reflected": {"lower Ru": 86.8, "upper Ti5Si3": 27.9}, "percent_that_must_reflect_for_want_of_a_channel_at_the_same_wavevector_of_this_cell": {"lower Ru": 82.0, "upper Ti5Si3": 0.0}, "change_in_the_resistance_on_every_other_k_point_percent": -2.0}, "LAK": {"specific_resistance_fOhm_m2": 2.77, "conductance_per_fOhm_m2": 0.2096, "perfect_crystal's_ballistic_conductance_per_fOhm_m2": {"lower Ru": 1.68, "upper Ti5Si3": 0.293}, "percent_of_channels_reflected": {"lower Ru": 87.5, "upper Ti5Si3": 28.6}, "percent_that_must_reflect_for_want_of_a_channel_at_the_same_wavevector_of_this_cell": {"lower Ru": 83.0, "upper Ti5Si3": 1.0}, "change_in_the_resistance_on_every_other_k_point_percent": -0.9}}, "range_across_methods_as_percent_of_their_mean": 5.6, "what_it_adds_to_a_via_of_10_by_10_nm_in_r²SCAN_ohm": 27.1, "specific_resistance_if_the_join_scattered_every_electron_at_random_from_r²SCAN's_leads_fOhm_m2": 2.0}, "adhesion": {"lower Ru | upper Ti5Si3": {"work_of_adhesion_J_m2": {"r²SCAN": 4.68, "PBEsol": 5.0, "RPBE": 4.03}, "work_functions_of_the_parted_faces_in_r²SCAN_eV": {"lower half": 4.89, "upper half": 3.6}}}, "with_copper_for_comparison": {"Cu(111) | Ru(0001)": {"specific_resistance_fOhm_m2": {"r²SCAN": 1.05, "PBEsol": 1.06, "LAK": 1.04}, "work_of_adhesion_J_m2": {"r²SCAN": 3.33, "PBEsol": 3.56, "RPBE": 2.57}}, "Cu(111) | Ti-terminated Ti5Si3(10-10)": {"specific_resistance_fOhm_m2": {"r²SCAN": 3.15, "PBEsol": 3.1, "LDA": 3.09}, "work_of_adhesion_J_m2": {"r²SCAN": 3.02, "PBEsol": 3.33, "RPBE": 2.45}, "notes": ["r²SCAN's resistance is with spin, and with moments of up to 0.4 μB at or near the join. Without spin the same structure has 3.26 fΩ m² (4% more). PBEsol and LDA lost those moments, which may be an artefact of r²SCAN, so the value without spin is the one to compare across methods."]}}, "bonds_and_charges_in_r²SCAN": {"lower Ru | upper Ti5Si3": {"spacing_of_the_two_first_layers_A": 1.92, "their_ranges_of_heights_A": [0.52, 0.11], "pairs_of_the_two_materials": {"Ru-Si": {"shortest_A": 2.5, "within_3.07_A": {"per_nm2": 9.0, "mean_A": 2.76}}, "Ru-Ti": {"shortest_A": 2.3, "within_3.48_A": {"per_nm2": 40.6, "mean_A": 2.79}}}, "atoms_at_the_interface": {"lower Ru": {"Ru": {"atoms": 17, "mean_hirshfeld_moment_muB": 0.0}}, "upper Ti5Si3": {"Ti": {"atoms": 6, "mean_hirshfeld_moment_muB": 0.0}}}}, "the leads' deeper relaxed planes": {"lower Ru": {"Ru": {"atoms": 34, "mean_hirshfeld_moment_muB": 0.0}}, "upper Ti5Si3": {"Si": {"atoms": 12, "mean_hirshfeld_moment_muB": 0.0}, "Ti": {"atoms": 18, "mean_hirshfeld_moment_muB": -0.01}}}}, "notes": ["r²SCAN found moments of up to 1.2 μB in the stack and 1.3 μB in the upper half, counting the slab's far faces.", "PBEsol found moments of up to 0.9 μB in the stack and 0.9 μB in the upper half, counting the slab's far faces.", "RPBE found moments of up to 1.0 μB in the stack and 1.1 μB in the upper half, counting the slab's far faces."], "structure": {"about": "The relaxed slab. Its first 34 atoms and its next 36 are perfect crystal, which the lower and the upper lead continue.", "cell_A": [[7.2994, 0.0, 0.0], [-0.2555, 15.1914, 0.0], [0.0, 0.0, 34.0]], "atoms_A": [["Ru", -0.003, 0.002, 8.614], ["Ru", 6.822, 2.682, 8.614], ["Ru", 6.347, 5.363, 8.614], ["Ru", 5.873, 8.044, 8.614], ["Ru", 5.399, 10.725, 8.614], ["Ru", 4.924, 13.406, 8.614], ["Ru", 4.705, 0.895, 8.614], ["Ru", 4.231, 3.576, 8.614], ["Ru", 3.756, 6.257, 8.614], ["Ru", 3.282, 8.938, 8.614], ["Ru", 2.807, 11.619, 8.614], ["Ru", 2.333, 14.299, 8.614], ["Ru", 2.114, 1.789, 8.614], ["Ru", 1.639, 4.47, 8.614], ["Ru", 1.165, 7.151, 8.614], ["Ru", 0.69, 9.831, 8.614], ["Ru", 0.216, 12.512, 8.614], ["Ru", 0.769, 13.998, 6.5], ["Ru", 0.55, 1.488, 6.5], ["Ru", 0.076, 4.169, 6.5], ["Ru", 6.901, 6.849, 6.5], ["Ru", 6.426, 9.53, 6.5], ["Ru", 5.952, 12.211, 6.5], ["Ru", 5.478, 14.892, 6.5], ["Ru", 5.259, 2.381, 6.5], ["Ru", 4.784, 5.062, 6.5], ["Ru", 4.31, 7.743, 6.5], ["Ru", 3.835, 10.424, 6.5], ["Ru", 3.361, 13.105, 6.5], ["Ru", 3.142, 0.594, 6.5], ["Ru", 2.667, 3.275, 6.5], ["Ru", 2.193, 5.956, 6.5], ["Ru", 1.718, 8.637, 6.5], ["Ru", 1.244, 11.317, 6.5], ["Ti", 0.304, 9.276, 23.257], ["Ti", 0.219, 14.34, 23.257], ["Ti", 0.389, 4.213, 23.257], ["Ti", 5.699, 11.83, 23.257], ["Ti", 5.87, 1.702, 23.257], ["Ti", 5.785, 6.766, 23.257], ["Ti", 3.002, 10.553, 23.773], ["Ti", 3.172, 0.425, 23.773], ["Ti", 3.087, 5.489, 23.773], ["Ti", 3.044, 8.021, 23.782], ["Ti", 2.959, 13.085, 23.782], ["Ti", 3.129, 2.957, 23.782], ["Si", 5.251, 9.294, 24.171], ["Si", 5.166, 14.358, 24.171], ["Si", 5.336, 4.231, 24.171], ["Si", 0.752, 11.811, 24.171], ["Si", 0.923, 1.684, 24.171], ["Si", 0.837, 6.748, 24.171], ["Si", 1.601, 9.294, 25.576], ["Si", 1.516, 14.358, 25.576], ["Si", 1.686, 4.231, 25.576], ["Si", 4.402, 11.811, 25.576], ["Si", 4.572, 1.684, 25.576], ["Si", 4.487, 6.748, 25.576], ["Ti", 6.694, 8.021, 25.965], ["Ti", 6.609, 13.085, 25.965], ["Ti", 6.779, 2.957, 25.965], ["Ti", 6.651, 10.553, 25.975], ["Ti", 6.822, 0.425, 25.975], ["Ti", 6.736, 5.489, 25.975], ["Ti", 3.954, 9.276, 26.49], ["Ti", 3.868, 14.34, 26.49], ["Ti", 4.039, 4.213, 26.49], ["Ti", 2.05, 11.83, 26.49], ["Ti", 2.22, 1.702, 26.49], ["Ti", 2.135, 6.766, 26.49], ["Ru", 0.917, 14.128, 15.361], ["Ru", 0.523, 1.496, 14.907], ["Ru", 0.15, 4.146, 15.015], ["Ru", 6.964, 6.853, 14.913], ["Ru", 6.393, 9.54, 14.89], ["Ru", 5.868, 12.226, 14.998], ["Ru", 5.489, 14.878, 14.914], ["Ru", 5.284, 2.304, 15.171], ["Ru", 4.895, 5.154, 14.924], ["Ru", 4.381, 7.679, 15.056], ["Ru", 3.833, 10.557, 14.946], ["Ru", 3.33, 13.089, 14.842], ["Ru", 3.242, 0.577, 14.842], ["Ru", 2.653, 3.276, 14.912], ["Ru", 2.275, 5.82, 14.881], ["Ru", 1.666, 8.773, 15.156], ["Ru", 1.067, 11.346, 14.87], ["Ru", -0.233, 15.172, 12.835], ["Ru", 6.8, 2.704, 12.87], ["Ru", 6.386, 5.336, 12.814], ["Ru", 5.858, 8.027, 12.826], ["Ru", 5.377, 10.731, 12.808], ["Ru", 4.932, 13.41, 12.789], ["Ru", 4.747, 0.932, 12.812], ["Ru", 4.27, 3.572, 12.876], ["Ru", 3.769, 6.272, 12.822], ["Ru", 3.268, 8.936, 12.954], ["Ru", 2.765, 11.603, 12.773], ["Ru", 2.294, 14.293, 12.834], ["Ru", 2.127, 1.783, 12.801], ["Ru", 1.628, 4.458, 12.764], ["Ru", 1.21, 7.175, 12.878], ["Ru", 0.694, 9.805, 12.819], ["Ru", 0.175, 12.565, 12.837], ["Ru", 0.767, 14.008, 10.717], ["Ru", 0.544, 1.492, 10.733], ["Ru", 0.073, 4.158, 10.707], ["Ru", 6.917, 6.854, 10.74], ["Ru", 6.42, 9.523, 10.727], ["Ru", 5.95, 12.211, 10.714], ["Ru", 5.482, 14.904, 10.714], ["Ru", 5.268, 2.391, 10.722], ["Ru", 4.796, 5.069, 10.727], ["Ru", 4.304, 7.757, 10.728], ["Ru", 3.824, 10.409, 10.725], ["Ru", 3.353, 13.108, 10.722], ["Ru", 3.146, 0.592, 10.717], ["Ru", 2.685, 3.276, 10.724], ["Ru", 2.2, 5.966, 10.719], ["Ru", 1.732, 8.639, 10.731], ["Ru", 1.221, 11.321, 10.724], ["Ti", 3.944, 9.239, 16.939], ["Ti", 3.813, 14.347, 16.908], ["Ti", 4.1, 4.136, 16.902], ["Ti", 2.024, 11.885, 16.915], ["Ti", 2.178, 1.615, 16.834], ["Ti", 2.028, 6.893, 16.905], ["Ti", 6.694, 10.581, 17.193], ["Ti", 6.792, 0.429, 17.172], ["Ti", 6.696, 5.482, 17.221], ["Ti", 6.655, 8.048, 17.176], ["Ti", 6.622, 13.103, 17.223], ["Ti", 6.774, 2.942, 17.274], ["Si", 1.559, 9.319, 17.714], ["Si", 1.455, 14.367, 17.786], ["Si", 1.669, 4.267, 17.296], ["Si", 4.43, 11.808, 17.428], ["Si", 4.584, 1.677, 17.643], ["Si", 4.471, 6.724, 17.519], ["Si", 5.291, 9.298, 19.11], ["Si", 5.195, 14.378, 19.1], ["Si", 5.356, 4.216, 19.121], ["Si", 0.727, 11.825, 19.119], ["Si", 0.895, 1.615, 19.101], ["Si", 0.769, 6.79, 19.115], ["Ti", 3.045, 8.016, 19.463], ["Ti", 2.985, 13.068, 19.436], ["Ti", 3.092, 2.967, 19.405], ["Ti", 3.01, 10.553, 19.455], ["Ti", 3.187, 0.429, 19.472], ["Ti", 3.055, 5.489, 19.373], ["Ti", 0.293, 9.279, 20.042], ["Ti", 0.188, 14.328, 20.059], ["Ti", 0.419, 4.204, 19.913], ["Ti", 5.673, 11.829, 19.951], ["Ti", 5.868, 1.715, 20.002], ["Ti", 5.734, 6.767, 19.951], ["Ti", 1.102, 11.795, 21.638], ["Ti", 1.268, 1.674, 21.632], ["Ti", 1.171, 6.738, 21.632], ["Ti", 4.902, 9.299, 21.637], ["Ti", 4.817, 14.373, 21.634], ["Ti", 4.991, 4.244, 21.637], ["Si", 3.756, 11.828, 21.615], ["Si", 3.914, 1.724, 21.614], ["Si", 3.823, 6.738, 21.607], ["Si", 2.257, 9.28, 21.625], ["Si", 2.175, 14.329, 21.62], ["Si", 2.334, 4.224, 21.593]]}, "run_times": ["r²SCAN relaxation of a bulk crystal, in our DFT code (2 atoms): 7 s on 8 vCPUs (AMD EPYC).", "r²SCAN relaxation of a bulk crystal, in our DFT code (16 atoms): 15 s on 16 vCPUs (AMD EPYC).", "r²SCAN relaxation of the bulk crystals on their common plane lattice, in our DFT code (16 atoms): 99 s on 16 vCPUs (Intel Xeon).", "search for the stack's forms with the learned potentials PET-MAD-XS and PET-MAD, 2 runs (169 atoms): 810 to 997 s each on 16 vCPUs (AMD EPYC).", "r²SCAN relaxation of the stack, in our DFT code, 5 runs (167 to 170 atoms): 357 to 2,289 s each on 32 vCPUs (AMD EPYC, AMD EPYC 9755, Intel Xeon).", "r²SCAN single point of a strained bulk crystal, in our DFT code (2 atoms): 56 s on 16 vCPUs (Intel Xeon).", "r²SCAN single point, in our DFT code (169 atoms): 10,672 s on 32 vCPUs (Intel Xeon).", "r²SCAN relaxation of the stack, in our DFT code (169 atoms): 56 s on one H100.", "r²SCAN single point, in our DFT code, 2 runs (84 to 169 atoms): 74 to 221 s each on one H100.", "r²SCAN relaxation of one of the parted halves, in our DFT code, 2 runs (84 to 85 atoms): 135 to 198 s each on 16 vCPUs (AMD EPYC, Intel Xeon).", "r²SCAN single point, in our DFT code, 2 runs (84 to 85 atoms): 3,154 to 5,131 s each on 16 vCPUs (Intel Xeon).", "PBEsol relaxation of a bulk crystal, in our DFT code (2 atoms): 10 s on 8 vCPUs (AMD EPYC).", "PBEsol relaxation of a bulk crystal, in our DFT code (16 atoms): 19 s on 16 vCPUs (AMD EPYC).", "PBEsol single point, in our DFT code (85 atoms): 706 s on 16 vCPUs (Intel Xeon).", "RPBE relaxation of a bulk crystal, in our DFT code (2 atoms): 7 s on 8 vCPUs (AMD EPYC).", "RPBE relaxation of a bulk crystal, in our DFT code (16 atoms): 22 s on 16 vCPUs (AMD EPYC).", "RPBE single point, in our DFT code (85 atoms): 1,168 s on 16 vCPUs (Intel Xeon).", "r²SCAN relaxation of one of the parted halves, in our DFT code (84 atoms): 16 s on one H100.", "PBEsol single point, in our DFT code, 2 runs (84 to 169 atoms): 19 to 35 s each on one H100.", "RPBE single point, in our DFT code, 2 runs (84 to 169 atoms): 18 to 56 s each on one H100.", "r²SCAN transmission in our DFT code (398 atoms): 352 s on one H100.", "PBEsol transmission in our DFT code (398 atoms): 277 s on one H100.", "LAK transmission in our DFT code (398 atoms): 487 s on one H100."]}